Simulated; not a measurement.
{"formula": "AlN", "space_group": "F-43m", "property": "relaxed structure and ground state", "method": {"name": "SCAN", "program": "VASP 6.6.1", "in_general": "The crystal is relaxed with density functional theory in VASP, a plane-wave PAW code, using SCAN, a meta-GGA functional, with spin. DFT starts from a learned potential's guess (PET-MAD or PET-OMat) where that lies near the starting structure, and from the starting structure too where the guess goes far. A few collinear magnetic orders are tried wherever a moment survives, and the relaxation keeps the starting symmetry unless such an order lowers it. All this is at 0 K, for perfectly ordered crystals, without zero-point energy, spin–orbit coupling, a Hubbard U or long-range dispersion forces. VASP gives the energies, forces and stresses, and our own optimiser moves the atoms and the cell, with the stress corrected for the finite cutoff."}, "structure": {"cell": {"a": 4.361}, "sites": [["Al", "4a", 0, 0, 0], ["N", "4c", 0.25, 0.25, 0.25]], "relaxed_in": "SCAN", "starting_structure": "a calculated one from the Materials Cloud three-dimensional crystals database, as copied in the data set Massive Atomic Diversity", "before_relaxation": {"space_group": "F-43m", "cell": {"a": 4.378}, "sites": [["Al", "4a", 0, 0, 0], ["N", "4c", 0.25, 0.25, 0.25]]}}, "values": {"volume_Å3_per_atom": 10.37, "density_g_per_cm3": 3.28, "formation_energy_eV_per_atom": -1.644, "band_gap_eV": 3.93, "least_direct_gap_eV": 4.91, "magnetic_order": "none"}, "notes_on_the_results": {"notes": ["Relaxed AlN: space group F-43m, 2 atoms in the primitive cell, 10.37 Å³ per atom, 3.28 g/cm³", "Neighbours: Al has 4 N at 1.89 Å [AlN₄ tetrahedron]. N has 4 Al at 1.89 Å. The shortest Al–Al distance is 3.08 Å.", "Formation energy: −1.644 eV per atom, from fcc Al (space group Fm-3m) and N₂ molecules.", "Magnetism: no moments survive from a start with parallel spins.", "Band gap (SCAN): 3.93 eV, indirect, from Γ to X. The least direct gap is 4.91 eV, at Γ."]}, "run_times": {"this_calculation": ["VASP, SCAN single point, 2 runs (2 atoms): 19 s (10×10×10 k-mesh) and 29 s (6×6×6 k-mesh, spin-polarised, light settings) on 4 vCPUs (AMD EPYC).", "The learned potential PET-OMat, finite-difference Hessian to precondition DFT's relaxation (2 atoms): 7 s on 4 vCPUs (AMD EPYC).", "VASP, SCAN relaxation (2 atoms, 6×6×6 k-mesh, 3 steps): 46 s on 4 vCPUs (AMD EPYC).", "VASP, SCAN single point with band energies (2 atoms, 432 k-points, bands at 120 k-points): 53 s on 4 vCPUs (AMD EPYC).", "Together these used 10 vCPU-minutes."]}}